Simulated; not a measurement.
{"formula": "C9H20Cl2N2O5Pt", "space_group": "P-1", "property": "electric field gradients and quadrupole couplings", "method": {"name": "r²SCAN+rVV10", "program": "dft", "known_error": "In our tests on 74 crystals, 83 quadrupole couplings of various elements lay typically 10% from the measured ones, and within 25% four times in five, though small ones can be far off."}, "notes": ["The gradients are for atoms at rest. Vzz is the tensor's principal value of largest size. A coupling is the size of eQVzz/h, for the isotope's tabulated quadrupole moment Q (Stone, IAEA, INDC(NDS)-0833, 2021). A site's number counts its element's sites in the structure's order.", "Spin–orbit coupling is left out, which can move the gradients at and beside Pt. In our tests it moved some heavy elements' by next to nothing, and Bi's in Bi₂Se₃ by over half.", "Our tests had no ²H, and no ¹⁴N in a molecule. Where water or a CH₃, NH₃ or NH₄ group turns, a measured coupling is an average, and can be far smaller.", "The remaining notes are on the crystal's structure and ground state.", "In a crystal of molecules, the gap in r²SCAN+rVV10 was typically 35 to 45% narrower than by G₀W₀ in our tests."], "caution": "Some of these results are doubtful; see the notes after them.", "values": {"sites": {"N1": {"Vzz_1e21_V_per_m2": 2.95, "asymmetry": 0.7, "isotope": "14N", "quadrupole_coupling_size_MHz": 1.46, "highest_NQR_line_MHz": 1.35}, "N2": {"Vzz_1e21_V_per_m2": -2.33, "asymmetry": 0.08, "isotope": "14N", "quadrupole_coupling_size_MHz": 1.15, "highest_NQR_line_MHz": 0.886}, "H1": {"Vzz_1e21_V_per_m2": 2.5, "asymmetry": 0.07, "isotope": "2H", "quadrupole_coupling_size_MHz": 0.173, "highest_NQR_line_MHz": 0.132}, "H2": {"Vzz_1e21_V_per_m2": 2.36, "asymmetry": 0.03, "isotope": "2H", "quadrupole_coupling_size_MHz": 0.163, "highest_NQR_line_MHz": 0.123}, "H3": {"Vzz_1e21_V_per_m2": 2.67, "asymmetry": 0.06, "isotope": "2H", "quadrupole_coupling_size_MHz": 0.185, "highest_NQR_line_MHz": 0.141}, "H4": {"Vzz_1e21_V_per_m2": 2.67, "asymmetry": 0.05, "isotope": "2H", "quadrupole_coupling_size_MHz": 0.185, "highest_NQR_line_MHz": 0.141}, "H5": {"Vzz_1e21_V_per_m2": 2.73, "asymmetry": 0.08, "isotope": "2H", "quadrupole_coupling_size_MHz": 0.188, "highest_NQR_line_MHz": 0.145}, "H6": {"Vzz_1e21_V_per_m2": 2.65, "asymmetry": 0.05, "isotope": "2H", "quadrupole_coupling_size_MHz": 0.183, "highest_NQR_line_MHz": 0.139}, "H7": {"Vzz_1e21_V_per_m2": 2.66, "asymmetry": 0.05, "isotope": "2H", "quadrupole_coupling_size_MHz": 0.184, "highest_NQR_line_MHz": 0.14}, "H8": {"Vzz_1e21_V_per_m2": 2.66, "asymmetry": 0.06, "isotope": "2H", "quadrupole_coupling_size_MHz": 0.184, "highest_NQR_line_MHz": 0.141}, "H9": {"Vzz_1e21_V_per_m2": 2.79, "asymmetry": 0.08, "isotope": "2H", "quadrupole_coupling_size_MHz": 0.193, "highest_NQR_line_MHz": 0.148}, "H10": {"Vzz_1e21_V_per_m2": 2.76, "asymmetry": 0.09, "isotope": "2H", "quadrupole_coupling_size_MHz": 0.19, "highest_NQR_line_MHz": 0.147}, "H11": {"Vzz_1e21_V_per_m2": 2.66, "asymmetry": 0.07, "isotope": "2H", "quadrupole_coupling_size_MHz": 0.184, "highest_NQR_line_MHz": 0.141}, "H12": {"Vzz_1e21_V_per_m2": 2.68, "asymmetry": 0.11, "isotope": "2H", "quadrupole_coupling_size_MHz": 0.185, "highest_NQR_line_MHz": 0.144}, "H13": {"Vzz_1e21_V_per_m2": 2.73, "asymmetry": 0.04, "isotope": "2H", "quadrupole_coupling_size_MHz": 0.188, "highest_NQR_line_MHz": 0.143}, "H14": {"Vzz_1e21_V_per_m2": 3.96, "asymmetry": 0.12, "isotope": "2H", "quadrupole_coupling_size_MHz": 0.274, "highest_NQR_line_MHz": 0.214}, "H15": {"Vzz_1e21_V_per_m2": 2.68, "asymmetry": 0.03, "isotope": "2H", "quadrupole_coupling_size_MHz": 0.185, "highest_NQR_line_MHz": 0.14}, "H16": {"Vzz_1e21_V_per_m2": 2.79, "asymmetry": 0.07, "isotope": "2H", "quadrupole_coupling_size_MHz": 0.193, "highest_NQR_line_MHz": 0.148}, "H17": {"Vzz_1e21_V_per_m2": 2.61, "asymmetry": 0.09, "isotope": "2H", "quadrupole_coupling_size_MHz": 0.181, "highest_NQR_line_MHz": 0.139}, "H18": {"Vzz_1e21_V_per_m2": 2.75, "asymmetry": 0.08, "isotope": "2H", "quadrupole_coupling_size_MHz": 0.19, "highest_NQR_line_MHz": 0.146}, "H19": {"Vzz_1e21_V_per_m2": 2.79, "asymmetry": 0.05, "isotope": "2H", "quadrupole_coupling_size_MHz": 0.193, "highest_NQR_line_MHz": 0.147}, "H20": {"Vzz_1e21_V_per_m2": 2.72, "asymmetry": 0.08, "isotope": "2H", "quadrupole_coupling_size_MHz": 0.188, "highest_NQR_line_MHz": 0.145}, "Pt": {"Vzz_1e21_V_per_m2": null}, "C1": {"Vzz_1e21_V_per_m2": 3.16, "asymmetry": 0.37}, "C2": {"Vzz_1e21_V_per_m2": 3.49, "asymmetry": 0.2}, "C3": {"Vzz_1e21_V_per_m2": -3.85, "asymmetry": 0.92}, "C4": {"Vzz_1e21_V_per_m2": 5.14, "asymmetry": 0.03}, "C5": {"Vzz_1e21_V_per_m2": 1.14, "asymmetry": 0.58}, "C6": {"Vzz_1e21_V_per_m2": 3.84, "asymmetry": 0.7}, "C7": {"Vzz_1e21_V_per_m2": 3.62, "asymmetry": 0.17}, "C8": {"Vzz_1e21_V_per_m2": 0.95, "asymmetry": 0.78}, "C9": {"Vzz_1e21_V_per_m2": 3.72, "asymmetry": 0.07}, "O1": {"Vzz_1e21_V_per_m2": -13.6, "asymmetry": 0.3, "isotope": "17O", "quadrupole_coupling_size_MHz": 8.41, "highest_NQR_line_MHz": 2.48}, "O2": {"Vzz_1e21_V_per_m2": -14.6, "asymmetry": 0.03, "isotope": "17O", "quadrupole_coupling_size_MHz": 9.01, "highest_NQR_line_MHz": 2.7}, "O3": {"Vzz_1e21_V_per_m2": -16.2, "asymmetry": 0.58, "isotope": "17O", "quadrupole_coupling_size_MHz": 10.0, "highest_NQR_line_MHz": 2.85}, "O4": {"Vzz_1e21_V_per_m2": 15.4, "asymmetry": 0.34, "isotope": "17O", "quadrupole_coupling_size_MHz": 9.51, "highest_NQR_line_MHz": 2.79}, "O5": {"Vzz_1e21_V_per_m2": 12.3, "asymmetry": 0.09, "isotope": "17O", "quadrupole_coupling_size_MHz": 7.6, "highest_NQR_line_MHz": 2.28}, "Cl1": {"Vzz_1e21_V_per_m2": 25.5, "asymmetry": 0.01, "Vzz_axis": "towards a neighbouring Pt", "isotope": "35Cl", "quadrupole_coupling_size_MHz": 50.4, "highest_NQR_line_MHz": 25.2}, "Cl2": {"Vzz_1e21_V_per_m2": 21.9, "asymmetry": 0.04, "Vzz_axis": "along a (towards a neighbouring Pt)", "isotope": "35Cl", "quadrupole_coupling_size_MHz": 43.3, "highest_NQR_line_MHz": 21.7}}}, "structure": {"cell": {"a": 8.04, "b": 8.316, "c": 10.897, "alpha": 89.02, "beta": 79.42, "gamma": 83.83}, "sites": [["N", "2i", 0.0235, 0.3763, 0.3375], ["N", "2i", 0.2841, 0.1301, 0.3538], ["H", "2i", -0.0115, 0.6047, 0.755], ["H", "2i", 0.0499, 0.535, 0.6036], ["H", "2i", 0.0436, 0.7886, 0.5203], ["H", "2i", 0.0991, 0.9678, 0.3474], ["H", "2i", 0.0885, 0.8552, 0.9583], ["H", "2i", 0.1086, 0.357, 0.8572], ["H", "2i", 0.1361, 0.0976, 0.2177], ["H", "2i", 0.1393, 0.808, 0.6528], ["H", "2i", 0.1803, 0.1305, 0.5482], ["H", "2i", 0.2272, 0.8427, 0.0702], ["H", "2i", 0.3029, 0.9473, 0.4867], ["H", "2i", 0.3096, 0.7979, 0.9088], ["H", "2i", 0.2917, 0.305, 0.745], ["H", "2i", 0.3123, 0.4575, 0.5395], ["H", "2i", 0.3725, 0.4691, 0.9011], ["H", "2i", 0.403, 0.1239, 0.5101], ["H", "2i", 0.417, 0.9116, 0.28], ["H", "2i", 0.4261, 0.0779, 0.1735], ["H", "2i", 0.4621, 0.2736, 0.9257], ["H", "2i", 0.453, 0.9306, 0.7048], ["Pt", "2i", 0.2767, 0.3829, 0.332], ["C", "2i", 0.0221, 0.7862, 0.622], ["C", "2i", 0.1207, 0.0915, 0.3192], ["C", "2i", 0.2019, 0.1124, 0.8557], ["C", "2i", 0.215, 0.8727, 0.9745], ["C", "2i", 0.2342, 0.287, 0.8426], ["C", "2i", 0.2473, 0.3603, 0.0637], ["C", "2i", 0.292, 0.0795, 0.4839], ["C", "2i", 0.3406, 0.3476, 0.93], ["C", "2i", 0.4291, 0.0411, 0.2694], ["O", "2i", 0.0906, 0.3786, 0.0888], ["O", "2i", 0.1418, 0.0411, 0.7808], ["O", "2i", 0.2158, 0.4126, 0.516], ["O", "2i", 0.2452, 0.041, 0.9585], ["O", "2i", 0.35, 0.3507, 0.1434], ["Cl", "2i", 0.2438, 0.6608, 0.3031], ["Cl", "2i", 0.4328, 0.6206, 0.6602]], "relaxed_in": "r²SCAN+rVV10", "starting_structure": "a measured one from the Crystallography Open Database"}, "ground_state": {"method": "r²SCAN+rVV10", "program": "dft", "energy_above_hull_meV_per_atom": 196, "magnetic_order": "none"}, "notes_on_the_results": {"notes": ["In 10²¹ V/m², Vzz comes out as +5.46 (asymmetry 0.60) at Pt. That isn't given as a value, since it's what is left of large parts that cancel, on which our codes have disagreed.", "By Löwdin's projections, Cl1's p orbital along the axis of Vzz holds 1.54 electrons, and the two across it 1.97 each on average; Cl2's p orbital along the axis of Vzz holds 1.60 electrons, and the two across it 1.95 each on average. These counts move charge from anions to cations, so they compare only between sites with like neighbours, and to about 0.03 electron. In our tests such counts followed large changes of a gradient, but not always those of about 10%.", "Where the asymmetry is near 1, Vzz's sign and axis say little."]}, "run_times": {"this_property": ["r²SCAN+rVV10 single point with electric field gradients (78 atoms, 60 k-points): 50 s on 16 vCPUs (Intel Xeon).", "r²SCAN+rVV10 single point (78 atoms, 60 k-points): 79 s on 16 vCPUs (Intel Xeon).", "Together these used 34 vCPU-minutes."]}}